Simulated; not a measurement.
{"formula": "CrRhPd2", "space_group": "P4/mmm", "property": "electric field gradients and quadrupole couplings", "method": {"name": "r²SCAN", "program": "our DFT code", "known_error": "In our tests on 74 crystals, none a known magnet or with a U, 83 quadrupole couplings lay typically 10% from the measured ones, but small ones can be far off, and in four salts with nearly degenerate d orbitals Fe's Mössbauer splittings were mostly 1.6 to 3 times too large."}, "notes": ["The gradients are for atoms at rest. Vzz is the tensor's principal value of largest size. A coupling is the size of eQVzz/h, for the isotope's tabulated quadrupole moment Q (Stone, IAEA, INDC(NDS)-0833, 2021).", "The gradient at Pd is what is left of large parts that cancel. In our repeats of gradients over 0.3 × 10²¹ V/m² that passed our other checks, our DFT code's and VASP's sizes differed by over a quarter at 3 of 36 sites of Pd and 12 of 55 of Pt.", "The gradients are those of the magnetic state, whose order, uneven filling of the orbitals or slight distortion can give a site a gradient or an asymmetry that the structure's symmetry forbids. Where it makes a site's atoms differ, the largest is given. An NQR line leaves out the hyperfine field of that order, which would split it.", "The remaining notes are on the crystal's structure and ground state.", "r²SCAN puts the magnetic metals Cr, Fe and Co too low in energy beside many of their compounds, so one that has been made can seem unstable, most of all where that element is among its competing phases.", "r²SCAN can give a metal moments that are too large, or that the real one lacks, and can choose the wrong order."], "caution": "Some of these results are doubtful; see the notes after them.", "values": {"sites": {"Cr": {"Vzz_1e21_V_per_m2": 0.3, "asymmetry": 0.0, "Vzz_axis": "along c", "isotope": "53Cr", "quadrupole_coupling_size_MHz": 1.08, "highest_NQR_line_MHz": 0.542}, "Rh": {"Vzz_1e21_V_per_m2": -0.73, "asymmetry": 0.0}, "Pd": {"Vzz_1e21_V_per_m2": -3.55, "asymmetry": 0.96, "isotope": "105Pd", "quadrupole_coupling_size_MHz": 56.6, "highest_NQR_line_MHz": 15.1}}}, "structure": {"cell": {"a": 3.861, "c": 3.852}, "sites": [["Cr", "1a", 0, 0, 0], ["Rh", "1c", 0.5, 0.5, 0], ["Pd", "2e", 0, 0.5, 0.5]], "relaxed_in": "r²SCAN", "starting_structure": "a calculated one from the Alexandria database"}, "ground_state": {"method": "r²SCAN", "program": "our DFT code", "energy_above_hull_meV_per_atom": 74, "magnetic_order": "antiferromagnetic"}, "notes_on_the_results": {"notes": ["By Löwdin's projections, Cr's d orbitals hold 4.86 electrons, and dxy + dx²−y² − (dxz + dyz)/2 − dz² is +0.01, with z along the axis of Vzz. These counts move charge from anions to cations, so they compare only between sites with like neighbours, and to about 0.03 electron. A positive imbalance makes Vzz more positive, but uneven p orbitals, which aren't counted, often outweigh it.", "At Rh and Pd, a coarser mesh of k-points may change the gradient by up to a quarter, or by 0.04 × 10²¹ V/m² where it is small.", "Where the asymmetry is near 1, Vzz's sign and axis say little."]}, "run_times": {"this_property": ["Our DFT code, r²SCAN single point with electric field gradients, 2 runs (8 atoms, spin-polarised): 13 s (12×12×12 k-mesh) and 24 s (15×15×15 k-mesh) on 16 vCPUs (AMD EPYC).", "Our DFT code, r²SCAN single point (8 atoms, 9×9×9 k-mesh, spin-polarised): 46 s on 4 vCPUs (Intel Xeon).", "Together these used 13 vCPU-minutes."]}}